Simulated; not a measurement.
{"formula": "Ba3Ga3TaSi2O14", "space_group": "P321", "property": "orbital make-up of the electronic states", "method": {"name": "r²SCAN, with Löwdin's projections of the states", "program": "our DFT code", "known_error": "In our tests on 61 crystals, our DFT code and VASP agreed within 0.05 eV on a centre and 1 point on a share nine times in ten, but another choice of orbitals often changes a share by 10 to 60% of itself, and typically moves a centre by 0.1 eV, or by 0.3 for an early metal's d and 0.7 for a metal's p."}, "notes": ["Our DFT code projects the states on free atoms' orbitals, made orthogonal by Löwdin's method, and our own script averages over energy, so counts and shares are approximate.", "A shell's centre is the mean energy of the middle 80% of its filled states, over all its element's atoms, and its marks are the means around their 10% and 90% points. Its count includes its share of the bonds, so a formally empty shell has one too.", "What a shell has below the lowest energy that is counted, as in the 2s bands of N, O and F, is left out, so its count can be short.", "Energies are from the valence-band top, and states are counted down to −12 eV, or −17 for Ba 5p and Ga 4s. A shell may have gaps between its marks, so its centre is a mean and needn't be a level. Weight in a distant band can pull a mark far out, and the centre too.", "The shares of the highest filled and the lowest empty state are means over any states that are degenerate with them. Those within 0.3 eV can differ, since a flatter band nearby can outweigh that state.", "The rest of the states lies in shells that aren't named, such as most elements' outer s, or in no orbital, as between the atoms. Most metals' empty p shells aren't projected on, so their neighbours' counts and shares take in part of that weight.", "The empty d shell of Ba is projected on for the shares, and not for the counts.", "The d shell of Ba is wide enough to take in part of the neighbours' states, so its weight in the filled states can be too high.", "These states are calculated without spin–orbit coupling, which would split Ba 5p and Ta 5d.", "The remaining notes are on the crystal's structure and ground state.", "In a wide-gap oxide of Ti, V, Nb, Ta, Mo or W, the gap in r²SCAN is typically 0 to 15% below the measured edge of absorption, by our tests."], "values": {"filled_shells": {"Ba 5p": {"electrons_per_atom": 5.9, "centre_eV": -9.86, "lower_mark_eV": -10.0, "upper_mark_eV": -8.6}, "Ga 4s": {"electrons_per_atom": 0.5, "centre_eV": -5.7, "lower_mark_eV": -6.9, "upper_mark_eV": -3.4}, "Ga 4p": {"electrons_per_atom": 0.8, "centre_eV": -3.39, "lower_mark_eV": -5.5, "upper_mark_eV": -1.6}, "Ta 5d": {"electrons_per_atom": 2.3, "centre_eV": -3.13, "lower_mark_eV": -4.8, "upper_mark_eV": -1.8}, "Si 3p": {"electrons_per_atom": 0.9, "centre_eV": -3.59, "lower_mark_eV": -5.7, "upper_mark_eV": -1.8}, "O 2p": {"electrons_per_atom": 5.1, "centre_eV": -1.95, "lower_mark_eV": -4.8, "upper_mark_eV": -0.3}}, "shares_within_0.3_eV_of_the_valence_band_top_percent": {"O 2p": 95, "Ba 5d": 1, "the rest": 3}, "shares_within_0.3_eV_of_the_conduction_band_bottom_percent": {"Ta 5d": 43, "Ga 4s": 17, "Ga 4p": 9, "O 2p": 8, "Ba 5d": 3, "Si 3p": 1, "the rest": 21}, "shares_of_the_highest_filled_state_percent": {"O 2p": 97, "Ba 5d": 1, "the rest": 2}, "shares_of_the_lowest_empty_state_percent": {"Ta 5d": 30, "Ga 4s": 19, "O 2p": 5, "Ga 4p": 5, "Ba 5d": 3, "the rest": 38}}, "structure": {"cell": {"a": 8.538, "c": 5.194}, "sites": [["Ba", "3e", 0.4312, 0, 0], ["Ga", "3f", 0.7441, 0, 0.5], ["Ta", "1a", 0, 0, 0], ["Si", "2d", "1/3", "2/3", 0.4809], ["O", "2d", "1/3", "2/3", 0.7879], ["O", "6g", 0.1073, 0.2171, 0.7741], ["O", "6g", 0.176, 0.7013, 0.3553]], "relaxed_in": "r²SCAN", "starting_structure": "a measured one from the Crystallography Open Database"}, "ground_state": {"method": "r²SCAN", "program": "our DFT code", "energy_above_hull_meV_per_atom": 0, "magnetic_order": "none"}, "notes_on_the_results": {"notes": ["The highest energy at which Ba 5p holds most of the states is −9.67 eV, and the next band begins 2.65 eV above that."]}, "run_times": {"this_property": ["Our DFT code, r²SCAN single point with density of states, 2 runs (23 atoms, 80 k-points, 704-point k-mesh for the density of states): 30 to 60 s each on 16 vCPUs (AMD EPYC).", "Of these, the runs added for the analysis of the shells (methods run: r²SCAN) used 8.0 vCPU-minutes.", "Of these, the runs added for the analysis of the band edges (methods run: r²SCAN) used 16 vCPU-minutes.", "A calculation may also rest on runs that weren't added for it."]}}